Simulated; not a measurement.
{"formula": "Cs2NiBrCl6", "space_group": "I4/mmm", "property": "electric field gradients and quadrupole couplings", "method": {"name": "r²SCAN+U+rVV10 (U = 2.4 eV on Ni)", "program": "our DFT code", "known_error": "In our tests on 74 crystals, none a known magnet or with a U, 83 quadrupole couplings lay typically 10% from the measured ones, but small ones can be far off, and in four salts with nearly degenerate d orbitals Fe's Mössbauer splittings were mostly 1.6 to 3 times too large."}, "notes": ["The gradients are for atoms at rest. Vzz is the tensor's principal value of largest size. A coupling is the size of eQVzz/h, for the isotope's tabulated quadrupole moment Q (Stone, IAEA, INDC(NDS)-0833, 2021). A site's number counts its element's sites in the structure's order.", "The gradient at Ni is less sure than the known error says. In our repeats of gradients over 0.3 × 10²¹ V/m² that passed our other checks, our DFT code's and VASP's sizes differed by over a quarter at 17 of 48 sites of Ni and 12 of 44 of Ir, against 4% of all others.", "The gradients are those of the magnetic state, whose order, uneven filling of the orbitals or slight distortion can give a site a gradient or an asymmetry that the structure's symmetry forbids. Where it makes a site's atoms differ, the largest is given. An NQR line leaves out the hyperfine field of that order, which would split it.", "The remaining notes are on the crystal's structure and ground state.", "In our tests on five chlorides and bromides, the gap in r²SCAN with a U was up to 1.5 eV too narrow.", "r²SCAN+U+rVV10 can choose the wrong magnetic order, or give one to a crystal that really has none."], "values": {"sites": {"Cs": {"Vzz_1e21_V_per_m2": -0.46, "asymmetry": 0.1, "isotope": "133Cs", "quadrupole_coupling_size_MHz": 0.038, "highest_NQR_line_MHz": 0.008}, "Ni": {"Vzz_1e21_V_per_m2": 13.0, "asymmetry": 0.0, "isotope": "61Ni", "quadrupole_coupling_size_MHz": 50.9, "highest_NQR_line_MHz": 25.4}, "Br": {"Vzz_1e21_V_per_m2": 117, "asymmetry": 0.0, "isotope": "79Br", "quadrupole_coupling_size_MHz": 876, "highest_NQR_line_MHz": 438}, "Cl1": {"Vzz_1e21_V_per_m2": 27.8, "asymmetry": 0.0, "Vzz_axis": "along c (along its bonds to Br and Ni)", "isotope": "35Cl", "quadrupole_coupling_size_MHz": 55.0, "highest_NQR_line_MHz": 27.5}, "Cl2": {"Vzz_1e21_V_per_m2": 20.8, "asymmetry": 0.14, "Vzz_axis": "at right angles to c (towards a neighbouring Ni)", "isotope": "35Cl", "quadrupole_coupling_size_MHz": 41.2, "highest_NQR_line_MHz": 20.6}}}, "structure": {"cell": {"a": 7.615, "c": 10.08}, "sites": [["Cs", "4d", 0, 0.5, 0.25], ["Ni", "2a", 0, 0, 0], ["Br", "2b", 0, 0, 0.5], ["Cl", "4e", 0, 0, 0.2641], ["Cl", "8h", 0.2066, 0.2066, 0]], "relaxed_in": "r²SCAN+U+rVV10 (U = 2.4 eV on Ni)", "starting_structure": "a calculated one from the Alexandria database"}, "ground_state": {"method": "r²SCAN+U+rVV10", "program": "our DFT code", "energy_above_hull_meV_per_atom": 89, "magnetic_order": "antiferromagnetic"}, "notes_on_the_results": {"notes": ["By Löwdin's projections, Cl1's p orbital along the axis of Vzz holds 1.49 electrons, and the two across it 1.92 each on average; Cl2's p orbital along the axis of Vzz holds 1.60 electrons, and the two across it 1.91 each on average. These counts move charge from anions to cations, so they compare only between sites with like neighbours, and to about 0.03 electron. In our tests such counts followed large changes of a gradient, but not always those of about 10%.", "The remaining notes are on the crystal's structure and ground state.", "The crystal's relaxation began in space group Pmmn with 20 atoms in the primitive cell, and ended within 0.03 Å of the higher symmetry of space group I4/mmm."]}, "run_times": {"this_property": ["Our DFT code, r²SCAN+U+rVV10 single point with electric field gradients (20 atoms, 72 k-points, spin-polarised): 47 s on 16 vCPUs (Intel Xeon).", "Our DFT code, r²SCAN+U+rVV10 single point (20 atoms, 72 k-points, spin-polarised): 43 s on 16 vCPUs (Intel Xeon).", "Together these used 24 vCPU-minutes."]}}